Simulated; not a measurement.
{"material": "amorphous W₆₀Zr₂₄B₁₆", "nominal_atomic_percent": {"B": 16.0, "W": 60.0, "Zr": 24.0}, "how_its_cells_were_made": "The learned potential PET-MAD-S 1.6 cooled 6 melts of about 100 atoms (starting temperature 4500 K) at 120 K/ps, with its pressure corrected to DFT's, to 45% of their starting temperature, and then to 300 K in a few ps. VASP, in r²SCAN at one k-point, without spin, then relaxed each glass's atoms and volume at 0 K. So fast a quench leaves more disorder than a real glass has, and the composition may really crystallise or unmix.", "cell": "Number 5 of 6. One cell's values scatter about the glass's.", "atoms_in_the_cell": {"B": 16, "W": 60, "Zr": 24}, "structure": {"method": "A learned potential's quench, relaxed in r²SCAN by VASP.", "cubic_cell_side_angstrom": 11.769, "positions_angstrom": {"B": [[0.94, 3.02, 5.75], [11.48, 7.98, 11.17], [6.14, 2.79, 5.79], [4.61, 5.16, 9.88], [1.96, 1.75, 10.49], [4.35, 6.34, 5.21], [7.38, 11.71, 6.57], [10.5, 5.26, 3.11], [6.14, 1.0, 5.82], [10.34, 8.06, 0.73], [11.58, 10.47, 5.41], [5.74, 4.04, 2.4], [10.45, 10.61, 8.76], [7.1, 4.58, 8.28], [0.78, 1.58, 0.04], [11.3, 1.69, 3.19]], "W": [[10.63, 0.54, 0.3], [7.88, 10.73, 8.85], [5.17, 10.9, 4.69], [4.73, 8.35, 3.83], [4.93, 4.55, 0.29], [6.83, 6.68, 4.9], [0.26, 5.36, 5.11], [7.72, 5.23, 0.27], [9.97, 9.84, 10.73], [3.91, 2.6, 2.38], [10.75, 6.01, 7.52], [5.46, 4.41, 4.53], [10.33, 11.58, 3.83], [4.29, 1.86, 11.33], [10.49, 3.25, 4.4], [3.12, 9.74, 2.3], [2.71, 5.7, 11.43], [6.59, 6.14, 9.88], [6.25, 0.78, 10.0], [10.5, 3.23, 7.09], [2.15, 3.22, 0.58], [0.08, 8.67, 8.95], [8.94, 2.95, 11.56], [11.26, 7.43, 3.1], [0.96, 5.15, 2.38], [2.04, 8.63, 10.78], [6.55, 2.5, 0.95], [0.9, 0.55, 2.07], [0.85, 1.78, 7.74], [7.7, 11.41, 4.19], [9.6, 9.12, 4.57], [0.67, 9.9, 3.4], [0.78, 0.83, 5.12], [6.04, 1.92, 3.65], [1.23, 7.46, 1.13], [2.79, 4.65, 5.07], [9.56, 6.29, 5.08], [4.9, 8.17, 6.56], [11.74, 8.23, 5.91], [3.07, 0.33, 3.51], [1.56, 4.25, 7.51], [0.41, 11.69, 10.03], [8.82, 7.05, 2.46], [8.01, 4.38, 6.22], [8.26, 1.94, 5.17], [7.17, 9.47, 6.0], [1.47, 2.9, 3.53], [0.18, 9.85, 0.83], [11.18, 3.14, 1.45], [10.36, 5.65, 0.64], [6.18, 3.48, 10.06], [5.39, 11.06, 7.44], [2.97, 3.74, 9.7], [4.0, 7.21, 9.53], [0.5, 10.81, 7.48], [6.23, 8.56, 8.8], [9.55, 9.86, 1.92], [7.57, 6.66, 7.47], [6.32, 6.36, 2.31], [9.02, 4.31, 9.17]], "Zr": [[9.46, 8.76, 7.5], [6.96, 9.21, 2.77], [3.72, 1.97, 5.78], [5.34, 11.64, 1.65], [2.61, 11.54, 0.1], [9.65, 1.08, 9.4], [3.7, 5.59, 2.52], [4.54, 7.94, 0.59], [2.18, 7.44, 4.13], [0.61, 6.07, 9.85], [7.19, 2.1, 7.81], [2.98, 9.75, 8.49], [8.79, 1.46, 2.32], [3.57, 1.08, 8.73], [9.84, 0.07, 6.59], [4.9, 4.89, 7.38], [9.45, 7.03, 9.96], [2.2, 6.95, 7.15], [2.67, 10.26, 5.65], [7.92, 11.47, 0.1], [11.66, 3.18, 10.16], [5.03, 10.33, 10.6], [8.2, 4.27, 2.98], [7.62, 8.37, 11.72]]}}, "density": {"method": "The volume that VASP's r²SCAN gave after the learned potential's quench.", "known_error": "Against 31 measured amorphous metals it was 3% high on average, and its root-mean-square error in a change was 9%.", "g_per_cm3": 13.6}, "resistivity": {"method": "Calculated by the Kubo–Greenwood formula, in r²SCAN without spin, by our plane-wave PAW DFT code, at 500 eV on a shifted 3×3×3 mesh. The formula's delta function is broadened to a half-width of 0.1 eV at 1/e of its height. The conductivity is averaged over the axes. The structure is VASP's relaxed one, with no thermal motion, so the temperature enters only by the Fermi function. Spin–orbit coupling, localisation beyond the cell, and a real sample's impurities, voids and surfaces are left out.", "known_error": "It narrowly missed our bar on 93 measured amorphous metals with under 40% of Mn, Fe and Co. It was about 10% low on average, and the root-mean-square error of the logarithm was 26% (32% among films), against 53% for one constant. By a split made afterwards, the 71 that are based on transition metals give 21% against 28%, with 83% of clearly different pairs in the right order, where our bar is 85%. All ten that measure over 300 µΩ cm came out at 0.4 to 0.7 of that. Only one of the 93 held nitrogen, and none was a boride or phosphide of an early transition metal.", "at_300_k_microohm_cm": 158.0, "at_other_broadenings_microohm_cm": {"0.05 eV": 165.0, "0.2 eV": 157.0, "0.4 eV": 156.0}, "notes_on_the_results": {"cautions": ["Among the checked alloys that were calculated at 100 to 200 µΩ cm, one constant did as well as this method (22%), so a small difference from another such alloy may not be real."]}}, "density_of_states": {"method": "Our sums over the same levels, in r²SCAN without spin, by our plane-wave PAW DFT code, each broadened by exp(−x²/s²) with s = 0.15 eV, and counting both spins.", "known_error": "It wasn't checked against measurements. A measured Sommerfeld coefficient is larger than the bare one, by the electrons' coupling to vibrations and spins.", "at_the_fermi_level_per_ev_and_atom": 0.65}, "run_times": ["r²SCAN ground state and Kubo–Greenwood sums in our DFT code (100 atoms): 273 s on 16 vCPUs (AMD EPYC)."]}